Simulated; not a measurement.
{"material": "Ge/Si₀.₇₅Ge₀.₂₅ on Ge(001)", "family": "junctions of silicon, germanium and tin", "design": {"substrate": "Ge", "face": "001", "first": "Ge", "second": "Si0.75Ge0.25"}, "junction": "Ge/Si₀.₇₅Ge₀.₂₅ on Ge(001)", "substrate": "Ge", "face": "001", "method": "VASP. Each layer is strained to the substrate's lattice and relaxed in r²SCAN+rVV10. Its band edges are HSE06's, plus the shift that spin–orbit coupling gives the valence edge in r²SCAN. A superlattice of the two, relaxed in r²SCAN, lines them up. An alloy's conduction edge is the centre of its lowest unfolded valley. Its valence edge comes from the centre of its cell's three top levels, split again by the standard three-band formula, with its parents' calculated splitting under this strain and the cell's own strength of spin–orbit coupling.", "check_against_measurements": {"summary": "Against 19 measured junctions on (001), the barrier for holes missed by 0.10 eV on average, which passed narrowly. Most were measured by only one laboratory each, 17 have pure silicon as one side, and only three differ in tin, by up to 10%. The four barriers for electrons all join silicon to alloys with at most 35% germanium, so those in germanium-rich or tin alloys are unchecked, as are junctions of germanium with its tin alloys, the (110) face and the gaps.", "properties": {"barrier for holes": {"bar": "met", "least_change_taken_as_resolved": "0.2 eV"}, "barrier for electrons": {"bar": "missed, with only four measured junctions against the six needed, though those were 0.05 eV off on average", "least_change_taken_as_resolved": "0.2 eV"}}}, "limits": "The atoms are at rest and the interfaces abrupt. Each layer is taken as coherent and uniform, whether or not it could be grown so. This method's gaps are mostly too small, by up to about 0.3 eV in cubic III–V compounds, 0.5 in cubic II–VI ones and 0.9 in ZnO, so it can close a narrow gap that is really open. Against the centre of the top levels in cells of 256 atoms, in r²SCAN without spin–orbit coupling, an alloy's valence edge was mostly within 0.04 eV, but up to 0.12 too low in alloys of very unlike anions, whose highest, partly localised level lay up to 0.18 above it. The small cell also mixes the valleys, so the conduction edge can lie 0.3 eV above the cell's lowest level, and is then uncertain by about 0.1.", "definition": "A barrier is the step in energy that a carrier meets in passing from the first layer into the second, as the mean of the superlattice's two interfaces. For electrons it is the second layer's conduction edge less the first's, and for holes the first layer's valence edge less the second's.", "barriers_eV": {"HSE06": {"electrons": -0.575, "holes": 0.306}, "HSE06 with spin–orbit coupling": {"electrons": -0.575, "holes": 0.396}}, "alignment_as_calculated": "of type II, with electrons in the second layer and holes in the first, whose edges lie 0.14 eV apart (within the method's error of touching)", "first_layer": {"material": "Ge", "cell": "four atoms", "unstrained_a_by_Vegards_law_A": 5.65, "mean_strain_in_plane_percent": 0.0, "strain_along_growth_axis_percent": 0.0, "mean_tensile_stress_in_plane_GPa": -0.0, "mean_bond_lengths_A": {"Ge–Ge": 2.447}, "band_gap_eV": {"HSE06": 0.812, "HSE06 with spin–orbit coupling": 0.716}, "HSE06_valleys_above_conduction_edge_eV": {"L": [-0.0, -0.0, 0.0, 0.0], "Γ": [0.09], "Δ": [0.24, 0.24, 0.24], "X": [0.44, 0.44, 0.44]}, "r2SCAN_splitting_of_top_two_valence_bands_eV": 0.0, "structure_before_relaxing": {"cell_A": [[3.995, 0.0, 0.0], [0.0, 3.995, 0.0], [0.0, 0.0, 5.65]], "symbols": ["Ge", "Ge", "Ge", "Ge"], "positions_A": [[0.0, 0.0, 0.706], [1.998, 0.0, 2.119], [1.998, 1.998, 3.531], [0.0, 1.998, 4.944]]}, "structure_after_relaxing": {"cell_A": [[3.995, 0.0, 0.0], [0.0, 3.995, 0.0], [0.0, 0.0, 5.65]], "symbols": ["Ge", "Ge", "Ge", "Ge"], "positions_A": [[0.0, 0.0, 0.706], [1.998, 0.0, 2.119], [1.998, 1.998, 3.531], [0.0, 1.998, 4.944]]}}, "second_layer": {"material": "Si0.75Ge0.25", "cell": "one special quasirandom structure of 32 atoms", "unstrained_a_by_Vegards_law_A": 5.486, "mean_strain_in_plane_percent": 2.99, "strain_along_growth_axis_percent": -2.48, "mean_tensile_stress_in_plane_GPa": 4.9, "mean_bond_lengths_A": {"Ge–Ge": 2.461, "Si–Ge": 2.42, "Si–Si": 2.387}, "band_gap_eV": {"HSE06": 0.543, "HSE06 with spin–orbit coupling": 0.537}, "HSE06_valleys_above_conduction_edge_eV": {"Δ": [0.5, 0.51, 0.0], "X": [0.58, 0.61, 0.18], "L": [0.82, 0.83, 0.82, 0.83], "Γ": [2.11]}, "splitting_of_top_two_valence_bands_from_its_parents_under_this_strain_eV": 0.35, "small_cells_own_highest_level_above_the_valence_edge_eV": -0.003, "structure_before_relaxing": {"cell_A": [[7.99, 0.0, 0.0], [0.0, 7.99, 0.0], [0.0, 0.0, 10.672]], "symbols": ["Si", "Si", "Si", "Ge", "Ge", "Si", "Si", "Si", "Si", "Si", "Si", "Si", "Ge", "Si", "Ge", "Si", "Si", "Si", "Si", "Si", "Ge", "Si", "Si", "Si", "Si", "Ge", "Ge", "Si", "Si", "Ge", "Si", "Si"], "positions_A": [[0.0, 0.0, 0.667], [1.998, 0.0, 2.001], [1.998, 1.998, 3.335], [0.0, 1.998, 4.669], [0.0, 0.0, 6.003], [1.998, 0.0, 7.337], [1.998, 1.998, 8.671], [0.0, 1.998, 10.005], [0.0, 3.995, 0.667], [1.998, 3.995, 2.001], [1.998, 5.993, 3.335], [0.0, 5.993, 4.669], [0.0, 3.995, 6.003], [1.998, 3.995, 7.337], [1.998, 5.993, 8.671], [0.0, 5.993, 10.005], [3.995, 0.0, 0.667], [5.993, 0.0, 2.001], [5.993, 1.998, 3.335], [3.995, 1.998, 4.669], [3.995, 0.0, 6.003], [5.993, 0.0, 7.337], [5.993, 1.998, 8.671], [3.995, 1.998, 10.005], [3.995, 3.995, 0.667], [5.993, 3.995, 2.001], [5.993, 5.993, 3.335], [3.995, 5.993, 4.669], [3.995, 3.995, 6.003], [5.993, 3.995, 7.337], [5.993, 5.993, 8.671], [3.995, 5.993, 10.005]]}, "structure_after_relaxing": {"cell_A": [[7.99, 0.0, 0.0], [0.0, 7.99, 0.0], [0.0, 0.0, 10.7]], "symbols": ["Si", "Si", "Si", "Ge", "Ge", "Si", "Si", "Si", "Si", "Si", "Si", "Si", "Ge", "Si", "Ge", "Si", "Si", "Si", "Si", "Si", "Ge", "Si", "Si", "Si", "Si", "Ge", "Ge", "Si", "Si", "Ge", "Si", "Si"], "positions_A": [[0.003, 0.008, 0.675], [2.005, -0.002, 1.995], [2.026, 1.997, 3.3], [0.003, 1.989, 4.633], [0.005, -0.02, 6.048], [2.002, 0.025, 7.387], [2.002, 1.996, 8.703], [0.01, 1.995, 10.03], [0.024, 3.989, 0.647], [2.001, 3.998, 1.987], [2.001, 5.994, 3.323], [0.032, 6.0, 4.662], [0.027, 4.014, 6.017], [2.026, 3.97, 7.365], [2.007, 5.994, 8.71], [-0.017, 5.996, 10.058], [3.992, 0.004, 0.67], [5.984, 0.025, 1.983], [5.963, 1.977, 3.327], [3.99, 2.015, 4.654], [3.99, 0.006, 6.025], [5.988, -0.003, 7.404], [5.99, 1.977, 8.728], [3.986, 1.99, 10.035], [3.971, 3.993, 0.643], [5.989, 3.968, 1.974], [5.988, 6.014, 3.351], [3.962, 5.975, 4.682], [3.969, 3.989, 5.997], [5.963, 3.999, 7.382], [5.986, 6.015, 8.737], [4.014, 6.0, 10.063]]}}, "superlattice_before_relaxing": {"cell_A": [[7.99, 0.0, 0.0], [0.0, 7.99, 0.0], [0.0, 0.0, 33.0]], "symbols": ["Ge", "Ge", "Ge", "Ge", "Ge", "Ge", "Ge", "Ge", "Ge", "Ge", "Ge", "Ge", "Ge", "Ge", "Ge", "Ge", "Ge", "Ge", "Ge", "Ge", "Ge", "Ge", "Ge", "Ge", "Ge", "Ge", "Ge", "Ge", "Ge", "Ge", "Ge", "Ge", "Ge", "Ge", "Ge", "Ge", "Ge", "Ge", "Ge", "Ge", "Ge", "Ge", "Ge", "Ge", "Ge", "Ge", "Ge", "Ge", "Si", "Si", "Si", "Ge", "Ge", "Si", "Si", "Si", "Si", "Si", "Si", "Si", "Ge", "Si", "Ge", "Si", "Si", "Si", "Si", "Si", "Ge", "Si", "Si", "Si", "Si", "Ge", "Ge", "Si", "Si", "Ge", "Si", "Si", "Si", "Si", "Si", "Ge", "Si", "Si", "Si", "Si", "Si", "Si", "Si", "Si", "Si", "Ge", "Ge", "Si"], "positions_A": [[7.99, 7.99, 0.706], [1.998, 7.99, 2.119], [1.998, 1.998, 3.531], [7.99, 1.998, 4.944], [7.99, 7.99, 6.356], [1.998, 7.99, 7.769], [1.998, 1.998, 9.181], [7.99, 1.998, 10.594], [7.99, 7.99, 12.006], [1.998, 7.99, 13.419], [1.998, 1.998, 14.831], [7.99, 1.998, 16.244], [7.99, 3.995, 0.706], [1.998, 3.995, 2.119], [1.998, 5.993, 3.531], [7.99, 5.993, 4.944], [7.99, 3.995, 6.356], [1.998, 3.995, 7.769], [1.998, 5.993, 9.181], [7.99, 5.993, 10.594], [7.99, 3.995, 12.006], [1.998, 3.995, 13.419], [1.998, 5.993, 14.831], [7.99, 5.993, 16.244], [3.995, 7.99, 0.706], [5.993, 7.99, 2.119], [5.993, 1.998, 3.531], [3.995, 1.998, 4.944], [3.995, 7.99, 6.356], [5.993, 7.99, 7.769], [5.993, 1.998, 9.181], [3.995, 1.998, 10.594], [3.995, 7.99, 12.006], [5.993, 7.99, 13.419], [5.993, 1.998, 14.831], [3.995, 1.998, 16.244], [3.995, 3.995, 0.706], [5.993, 3.995, 2.119], [5.993, 5.993, 3.531], [3.995, 5.993, 4.944], [3.995, 3.995, 6.356], [5.993, 3.995, 7.769], [5.993, 5.993, 9.181], [3.995, 5.993, 10.594], [3.995, 3.995, 12.006], [5.993, 3.995, 13.419], [5.993, 5.993, 14.831], [3.995, 5.993, 16.244], [0.003, 0.008, 17.625], [2.005, 7.988, 18.945], [2.026, 1.997, 20.25], [0.003, 1.989, 21.583], [0.005, 7.97, 22.998], [2.002, 0.025, 24.337], [2.002, 1.996, 25.653], [0.01, 1.995, 26.98], [0.024, 3.989, 17.597], [2.001, 3.998, 18.937], [2.001, 5.994, 20.273], [0.032, 6.0, 21.612], [0.027, 4.014, 22.967], [2.026, 3.97, 24.315], [2.007, 5.994, 25.66], [7.973, 5.996, 27.008], [3.992, 0.004, 17.62], [5.984, 0.025, 18.933], [5.963, 1.977, 20.277], [3.99, 2.015, 21.604], [3.99, 0.006, 22.975], [5.988, 7.987, 24.354], [5.99, 1.977, 25.678], [3.986, 1.99, 26.985], [3.971, 3.993, 17.593], [5.989, 3.968, 18.924], [5.988, 6.014, 20.301], [3.962, 5.975, 21.632], [3.969, 3.989, 22.947], [5.963, 3.999, 24.332], [5.986, 6.015, 25.687], [4.014, 6.0, 27.013], [0.003, 0.008, 28.325], [2.005, 7.988, 29.645], [2.026, 1.997, 30.95], [0.003, 1.989, 32.283], [0.024, 3.989, 28.297], [2.001, 3.998, 29.637], [2.001, 5.994, 30.973], [0.032, 6.0, 32.312], [3.992, 0.004, 28.32], [5.984, 0.025, 29.633], [5.963, 1.977, 30.977], [3.99, 2.015, 32.304], [3.971, 3.993, 28.292], [5.989, 3.968, 29.624], [5.988, 6.014, 31.0], [3.962, 5.975, 32.332]]}, "superlattice_after_relaxing": {"cell_A": [[7.99, 0.0, 0.0], [0.0, 7.99, 0.0], [0.0, 0.0, 33.0]], "symbols": ["Ge", "Ge", "Ge", "Ge", "Ge", "Ge", "Ge", "Ge", "Ge", "Ge", "Ge", "Ge", "Ge", "Ge", "Ge", "Ge", "Ge", "Ge", "Ge", "Ge", "Ge", "Ge", "Ge", "Ge", "Ge", "Ge", "Ge", "Ge", "Ge", "Ge", "Ge", "Ge", "Ge", "Ge", "Ge", "Ge", "Ge", "Ge", "Ge", "Ge", "Ge", "Ge", "Ge", "Ge", "Ge", "Ge", "Ge", "Ge", "Si", "Si", "Si", "Ge", "Ge", "Si", "Si", "Si", "Si", "Si", "Si", "Si", "Ge", "Si", "Ge", "Si", "Si", "Si", "Si", "Si", "Ge", "Si", "Si", "Si", "Si", "Ge", "Ge", "Si", "Si", "Ge", "Si", "Si", "Si", "Si", "Si", "Ge", "Si", "Si", "Si", "Si", "Si", "Si", "Si", "Si", "Si", "Ge", "Ge", "Si"], "positions_A": [[8.002, 7.968, 0.701], [2.003, 7.991, 2.115], [1.999, 1.998, 3.523], [7.988, 1.999, 4.932], [7.989, 7.99, 6.347], [1.997, 7.99, 7.764], [1.997, 1.998, 9.181], [7.989, 1.998, 10.595], [7.988, 7.99, 12.008], [1.996, 7.989, 13.417], [1.996, 1.992, 14.829], [7.999, 1.993, 16.261], [7.996, 4.015, 0.692], [2.002, 3.993, 2.106], [2.002, 5.991, 3.522], [7.99, 5.991, 4.932], [7.989, 3.995, 6.349], [1.997, 3.995, 7.764], [1.997, 5.992, 9.18], [7.989, 5.992, 10.594], [7.99, 3.995, 12.01], [1.996, 3.996, 13.426], [1.994, 5.999, 14.836], [7.994, 5.999, 16.268], [3.984, 7.992, 0.678], [5.988, 7.985, 2.095], [5.992, 1.997, 3.51], [3.997, 1.998, 4.934], [3.996, 7.991, 6.35], [5.993, 7.99, 7.765], [5.993, 1.998, 9.18], [3.996, 1.998, 10.596], [3.997, 7.99, 12.009], [5.994, 7.991, 13.428], [5.994, 1.997, 14.846], [3.985, 1.994, 16.255], [3.99, 3.992, 0.67], [5.989, 3.999, 2.094], [5.989, 5.992, 3.517], [3.996, 5.992, 4.938], [3.997, 3.994, 6.351], [5.993, 3.995, 7.766], [5.993, 5.992, 9.18], [3.996, 5.992, 10.595], [3.995, 3.996, 12.013], [5.994, 3.995, 13.429], [5.995, 5.994, 14.845], [3.991, 5.997, 16.253], [0.003, 0.005, 17.64], [2.008, 7.987, 18.945], [2.028, 1.996, 20.251], [0.002, 1.988, 21.58], [0.004, 7.971, 23.0], [2.002, 0.026, 24.341], [2.002, 1.997, 25.656], [0.011, 1.996, 26.982], [0.029, 3.992, 17.61], [2.002, 3.999, 18.944], [2.003, 5.995, 20.276], [0.033, 6.001, 21.614], [0.027, 4.013, 22.968], [2.027, 3.969, 24.316], [2.007, 5.993, 25.663], [7.973, 5.996, 27.011], [3.991, -0.001, 17.62], [5.981, 0.02, 18.932], [5.961, 1.976, 20.271], [3.991, 2.015, 21.605], [3.991, 0.008, 22.979], [5.988, 7.987, 24.358], [5.989, 1.977, 25.683], [3.985, 1.991, 26.989], [3.965, 3.998, 17.599], [5.987, 3.975, 18.922], [5.987, 6.015, 20.306], [3.961, 5.975, 21.637], [3.969, 3.988, 22.949], [5.963, 3.999, 24.334], [5.986, 6.015, 25.692], [4.014, 6.001, 27.019], [0.005, 0.009, 28.324], [2.002, 7.988, 29.65], [2.024, 1.998, 30.955], [0.006, 1.992, 32.298], [0.024, 3.988, 28.3], [2.001, 3.998, 29.64], [1.997, 5.992, 30.978], [0.031, 5.996, 32.322], [3.991, 0.005, 28.325], [5.988, 0.027, 29.632], [5.966, 1.972, 30.984], [3.989, 1.995, 32.301], [3.972, 3.991, 28.297], [5.99, 3.967, 29.63], [5.993, 6.02, 31.001], [3.965, 5.995, 32.322]]}, "run_times": ["r²SCAN+rVV10 relaxation of a strained layer in VASP, 2 runs (4 to 32 atoms): 76 to 715 s each on 16 vCPUs (AMD EPYC, Intel Xeon).", "r²SCAN and HSE06 levels of a strained layer in VASP, 2 runs (4 to 32 atoms): 237 to 1,105 s each on 16 vCPUs (AMD EPYC, Intel Xeon).", "r²SCAN levels of a strained layer, without and with spin–orbit coupling, in VASP, 2 runs (4 to 32 atoms): 44 to 539 s each on 16 vCPUs (AMD EPYC, Intel Xeon).", "r²SCAN relaxation of the superlattice in VASP (96 atoms): 1,413 s on 60 vCPUs (Intel Xeon)."]}